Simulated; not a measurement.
{"formula": "ZnS", "space_group": "R3m", "property": "infrared spectrum", "method": {"name": "r²SCAN, from the harmonic vibrations at Γ and the Born charges", "program": "dft", "known_error": "In our tests of r²SCAN on 200 measured infrared and Raman lines of 41 crystals, half of the frequencies were within 1.6% and nine in ten within 7%, soft ones worst, but no intensity was compared with a measurement."}, "notes": ["By symmetry, the optical modes are 9A1 + 9E, seen in both Raman and infrared spectra.", "The lines are at their harmonic, transverse frequencies. Stability away from Γ wasn't calculated. Only some are described one by one, mostly the strongest. Intensities are areas, averaged over directions and for a mole of the formula as it's written. A relative one has the largest as 100. Brackets give the direction of the field that is absorbed. Only the main shares of the kinetic energy are given. A line with no motion named may still stretch bonds.", "The remaining notes are on the crystal's structure and ground state.", "The gap in r²SCAN is typically 20 to 30% too narrow, by our tests."], "values": {"infrared_active_lines": 18, "strongest_line_cm-1": 275, "its_intensity_km_per_mol": 341, "total_intensity_km_per_mol": 530, "highest_polar_longitudinal_frequency_cm-1": 343, "lines": [{"frequency_cm-1": 50, "symmetry": "E (⊥ c)", "relative_intensity": 0, "raman_active": true, "kinetic_energy": "Zn 70%, S 30%"}, {"frequency_cm-1": 272, "symmetry": "A1 (∥ c)", "relative_intensity": 54, "raman_active": true, "kinetic_energy": "S 67%, Zn 33%", "motion": "stretches Zn–S"}, {"frequency_cm-1": 275, "symmetry": "E (⊥ c)", "relative_intensity": 100, "raman_active": true, "kinetic_energy": "S 67%, Zn 33%", "motion": "stretches Zn–S"}, {"frequency_cm-1": 341, "symmetry": "A1 (∥ c)", "relative_intensity": 0, "raman_active": true, "kinetic_energy": "S 76%, Zn 24%", "motion": "stretches Zn–S"}], "all_absorbing_lines_cm-1": [50, 50, 70, 70, 119, 120, 187, 188, 272, 275, 276, 277, 281, 284, 339, 339, 341, 341], "their_relative_intensities": [0, 0, 0, 0, 0, 0, 0, 0, 54, 100, 1, 0, 0, 0, 0, 0, 0, 0]}, "measured": ["Measured on ZnS (zincblende, F-43m): zone-centre LO phonon 350 cm⁻¹.", "Measured on ZnS (phase not stated): zone-centre LO phonon 351 cm⁻¹ (Raman scattering).", "Measured on ZnS (cubic, F-43m): zone-centre LO phonon 349 cm⁻¹."], "structure": {"cell": {"a": 3.807, "c": 46.802}, "sites": [["Zn", "3a", 0, 0, 0], ["Zn", "3a", 0, 0, 0.1334], ["Zn", "3a", 0, 0, 0.2667], ["Zn", "3a", 0, 0, 0.4001], ["Zn", "3a", 0, 0, 0.5335], ["S", "3a", 0, 0, 0.0499], ["S", "3a", 0, 0, 0.1833], ["S", "3a", 0, 0, 0.3166], ["S", "3a", 0, 0, 0.45], ["S", "3a", 0, 0, 0.5834]], "relaxed_in": "r²SCAN", "starting_structure": "a measured one from the Crystallography Open Database"}, "ground_state": {"method": "r²SCAN", "program": "dft", "energy_above_hull_meV_per_atom": 0, "magnetic_order": "none"}, "notes_on_the_results": {"notes": ["The Born charges, as means over directions and each element's atoms, are 1.97 for Zn and −1.97 for S."]}, "run_times": {"this_property": ["r²SCAN DFPT Γ-point phonons, permittivity and Born charges with their ground state (10 atoms, 100 k-points, 240-point k-mesh for the field's response in a reduced basis): 8.2 min on 16 vCPUs (Intel Xeon)."]}}